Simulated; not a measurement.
{"series": "desorption of a group V dimer, as the crystal changes (reaction: 2 Bi (top layer) → Bi₂(g) + a dimer vacancy; face: (001)-2×1; cover of the other sites: none; at the two atoms of one dimer (bare Bi and bare Bi))", "what_changes": "the crystal", "about": "These values are gathered from the members' own records, and the series may have further members that aren't given here. A pair of members is compared in the methods that have both. The methods disagree on it if two put it in opposite orders, each by more than any stated margin, and it's otherwise too close to tell if one is within that margin. Signs are counted likewise. A percentage is null where the mean size is within the margin. Agreement between methods doesn't show that they're right.", "quantities": [{"quantity": "the reaction energy, in eV", "methods_and_checks": ["Plane-wave PAW DFT on slabs in the DFT code, with no zero-point terms. A learned potential proposed the structures, r²SCAN+rVV10 converged them, and any other method is a single point on those. This sort of step hasn't been checked against measurements. Where 17 of our saddles' energies from the gas were set against experiments, mostly for small molecules on silicon and metals, r²SCAN+rVV10 was off by 0.38 eV on average (70% of their mean size), and too low in 16. On the same structures the error was 0.30 eV (55%) in rev-vdW-DF2, 0.28 eV (51%) in RPBE. RPBE has no dispersion term, so can put a state that dispersion binds, as it does a large adsorbed molecule, far too high. The methods' agreement is therefore also counted without it."], "members": [{"member": "Ge", "note": "The program warned of one of its states in HSE06-D3(BJ).", "r²SCAN+rVV10": 5.35, "HSE06-D3(BJ)": 5.94, "rev-vdW-DF2": 4.26, "RPBE": 3.26}, {"member": "Si", "note": "Its own record lists a doubt. The program warned of one of its states in RPBE.", "r²SCAN+rVV10": 5.56, "HSE06-D3(BJ)": 6.34, "rev-vdW-DF2": 5.1, "RPBE": 4.24}], "agreement": {"margin": 0.03, "all methods but RPBE": {"on_each_member's_sign": {"agree": 2, "disagree": 0}, "on_each_pair's_order": {"agree": 1, "disagree": 0}}, "all methods": {"on_each_member's_sign": {"agree": 2, "disagree": 0}, "on_each_pair's_order": {"agree": 1, "disagree": 0}}, "HSE06-D3(BJ) against r²SCAN+rVV10": {"on_each_member's_sign": {"agree": 2, "disagree": 0}, "on_each_pair's_order": {"agree": 1, "disagree": 0}, "mean_difference": 0.685, "mean_absolute_difference_as_percent_of_the_mean_size": 12.6, "mean_absolute_difference_in_changes_between_members_as_percent_of_their_mean_size": 90.5}, "rev-vdW-DF2 against r²SCAN+rVV10": {"on_each_member's_sign": {"agree": 2, "disagree": 0}, "on_each_pair's_order": {"agree": 1, "disagree": 0}, "mean_difference": -0.775, "mean_absolute_difference_as_percent_of_the_mean_size": 14.2, "mean_absolute_difference_in_changes_between_members_as_percent_of_their_mean_size": 300.0}, "RPBE against r²SCAN+rVV10": {"on_each_member's_sign": {"agree": 2, "disagree": 0}, "on_each_pair's_order": {"agree": 1, "disagree": 0}, "mean_difference": -1.7, "mean_absolute_difference_as_percent_of_the_mean_size": 31.3, "mean_absolute_difference_in_changes_between_members_as_percent_of_their_mean_size": 366.7}}}]}